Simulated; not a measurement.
{"material": "amorphous SiO₂/largely crystalline HfO₂ with an oxide layer of 75% Ta and 25% Dy", "family": "dipole layers between amorphous silica and largely crystalline hafnia", "design": {"dopant": "Dy", "codopant": "Ta", "share": 75}, "added_cations_1e14_per_cm2": {"Dy": 1.81, "Ta": 5.44}, "method": "Learned potentials made this structure. NEP89 quenched the two films, and PET-MAD relaxed them, and then, with every mass set to 25 u, melted the middle of the stack at 5000 K, held it at 3200 K for 4.5 ps, cooled it to 1400 K in 9 ps and then to 100 K, and relaxed it. r²SCAN in our DFT code at 500 eV (PAW, Γ point, dipole correction) then relaxed it for up to 12 steps, towards 0.12 eV/Å. Atoms tagged 0 stayed where the potentials put them, and those tagged 2 moved as one body. The undoped stacks' and crystalline oxides' values were calculated beforehand in our DFT code, with the same PAW files. A threshold shift is the vacuum step of a blank, which is the same stack with a layer of HfO₂, less this stack's. The learned potential is poor for open 4f shells, so it melted Y in place of Dy, and only the DFT relaxation tells the two apart. There Dy is trivalent, with its 4f electrons held in the core, so their levels are left out of the gap.", "check_against_measurements": "This method missed its check: for six elements, differences between mean shifts were 0.32 V off, where 0.25 was allowed and predicting no change gives 0.44. That supports a large change's direction, and not its size. The other quantities are unchecked. Measured with Dy alone, in other stacks: about −0.25 V from a 1 nm cap, of which an unknown share reached the interface (Van Elshocht et al., Journal of Vacuum Science and Technology B 27, 209, 2009).", "limits": "There is no silicon channel, gate metal or fixed charge, and the layer was put at the interface by hand. The potentials have no explicit long-range electrostatics. PET-MAD's energies favour large dipoles more than r²SCAN's do, so it probably exaggerates differences between layers. The slab's free faces can set its gap. The melt's height is fixed by an assumed volume for each oxide, which the added thickness mostly repeats.", "note": "This is one small glass. Its step scatters from glass to glass by 0.6 to 1.2 V, depending on the layer, so only the mean of many is a prediction. A state's shares are as our DFT code divides it among the atoms, and another division would give other shares.", "caution": "Some of these results are doubtful; see the notes after them.", "zero_of_the_shifts": "The blank only adds HfO₂ to HfO₂, which should shift nothing, yet its vacuum step lies 0.26 ± 0.05 V from that of the stack with no layer, for an unknown cause. So the zero of these shifts is unsure by about that much, and those from the blank were mostly more negative than the measured ones. This layer's mean shift is negative from the blank and positive from the stack with no layer, so the calculation doesn't show which way it moves a threshold.", "threshold_shift_of_all_cells_V": {"mean": -0.129, "standard_error": 0.079, "cells": 127, "mean_from_the_stack_with_no_layer": 0.136}, "r2SCAN": {"vacuum_step_hafnia_less_silica_eV": -1.087, "slab_gap_eV": 3.975, "highest_filled_state_shares": {"O": 0.94, "Si": 0.0, "Hf": 0.05, "Ta": 0.0, "Dy": 0.01}, "lowest_empty_state_shares": {"O": 0.35, "Si": 0.02, "Hf": 0.07, "Ta": 0.49, "Dy": 0.07}, "threshold_shift_V": -0.532, "largest_force_left_eV_per_angstrom": 0.078, "dopants": {"Dy": {"effective_coordination_number": 5.31, "oxygen_bond_angstrom": 2.277, "share_of_its_oxygens_on_Si": 0.25, "share_of_its_oxygens_on_Hf": 0.42}, "Ta": {"effective_coordination_number": 4.28, "oxygen_bond_angstrom": 1.893, "share_of_its_oxygens_on_Si": 0.38, "share_of_its_oxygens_on_Hf": 0.35}}, "Si_O_Si_bridges": 42, "oxygens_on_one_Si": 12, "O_O_bonds": 0}, "structure_from_the_learned_potentials": {"cell_angstrom": [10.5, 10.5, 30.0], "elements": "O O O O O O Si Si O Si Si O Si Si O O O Si O O O O O Si O Si O O O O O O Si O O Si Si Si O Si O O O O Si O O O Si O O Si Si Si O Si O O O Si O Si O O O Si O O O Si O O O Hf O Hf O O Hf O O O O O Hf Hf O O O O O O Hf O Hf O O O O Hf O O O O O O Hf Hf Hf Hf O O Hf O O O Hf Hf O O O Hf O O O Hf Hf Hf O Hf O O O Hf Hf O O Hf O O O O O Hf O Ta Ta O O O O O Dy O O O O Ta O O O Ta O O Ta O Ta O O Dy", "tags": "01001011010111000000111110000110010111011001010100001110001000111111111121122112221212221211211211112221111212112222212221212222212112111211211111111111111111111111111111", "positions_angstrom": [[6.141, 8.973, 7.565], [8.904, 1.394, 14.005], [9.391, 1.949, 9.325], [10.166, 5.298, 6.519], [0.985, 7.75, 10.131], [6.963, 2.756, 8.677], [8.347, 3.205, 9.458], [1.505, 9.686, 13.717], [1.742, 6.793, 5.747], [4.355, 8.617, 10.682], [8.683, 5.002, 7.125], [8.786, 0.56, 11.416], [8.04, 0.704, 12.856], [5.348, 1.392, 13.831], [5.403, 3.307, 6.719], [3.148, 7.397, 7.923], [1.824, 9.548, 8.248], [3.17, 6.574, 6.519], [3.683, 3.306, 8.697], [4.172, 9.455, 9.314], [5.618, 9.02, 11.592], [6.835, 2.457, 21.002], [10.375, 6.519, 15.01], [3.15, 3.485, 10.217], [4.416, 7.057, 10.316], [0.199, 6.823, 6.269], [8.494, 9.266, 6.841], [4.538, 7.1, 5.79], [6.724, 8.22, 5.269], [1.763, 4.333, 10.46], [2.136, 6.34, 12.106], [7.877, 6.436, 6.903], [0.592, 8.653, 8.835], [2.966, 2.075, 11.002], [10.077, 9.801, 9.318], [9.023, 0.422, 9.822], [1.687, 7.831, 11.595], [6.027, 9.172, 13.159], [7.638, 0.006, 9.079], [9.79, 5.47, 13.988], [6.129, 4.219, 13.513], [3.407, 5.007, 6.77], [8.854, 4.558, 8.698], [10.485, 5.141, 12.517], [5.357, 8.448, 6.208], [4.333, 4.427, 10.878], [4.016, 9.436, 6.55], [4.043, 2.185, 13.372], [8.147, 7.855, 6.059], [7.968, 3.675, 6.439], [6.979, 1.038, 6.732], [7.304, 10.127, 7.552], [2.622, 2.05, 12.62], [5.129, 5.656, 10.18], [5.07, 10.3, 13.865], [4.506, 4.257, 7.686], [0.11, 7.644, 7.671], [5.345, 5.358, 8.599], [5.74, 7.9, 14.112], [3.329, 9.028, 7.998], [9.567, 7.525, 5.291], [6.842, 2.643, 7.067], [8.084, 3.524, 11.044], [7.013, 5.929, 16.025], [3.006, 8.778, 11.525], [9.853, 9.685, 16.094], [1.951, 3.528, 12.891], [2.791, 8.802, 14.263], [9.414, 4.006, 14.573], [1.475, 4.834, 12.008], [0.781, 8.717, 12.606], [1.9, 0.656, 13.061], [10.383, 3.555, 24.729], [3.33, 9.318, 18.531], [2.698, 5.725, 18.626], [10.381, 10.246, 23.203], [5.132, 9.128, 22.916], [6.845, 5.184, 21.116], [5.221, 6.491, 20.559], [5.131, 6.406, 22.717], [5.132, 3.876, 22.907], [6.879, 3.556, 24.726], [3.363, 0.126, 21.12], [8.631, 9.131, 22.911], [5.07, 1.322, 20.684], [6.881, 4.994, 23.197], [10.384, 6.362, 24.669], [10.379, 1.112, 24.68], [10.424, 2.452, 20.645], [1.63, 9.126, 22.912], [10.382, 5.148, 21.045], [3.399, 5.484, 21.002], [1.63, 7.654, 24.3], [4.764, 8.099, 19.452], [3.606, 4.037, 18.963], [8.632, 3.881, 22.914], [8.563, 8.783, 15.611], [7.684, 7.792, 18.136], [6.735, 10.494, 17.395], [6.719, 9.271, 19.284], [5.139, 1.155, 22.719], [8.631, 6.408, 22.714], [3.378, 8.802, 24.731], [6.791, 10.446, 21.016], [5.486, 2.49, 18.712], [1.668, 3.105, 18.794], [6.934, 3.79, 19.536], [1.631, 2.407, 24.305], [8.632, 6.471, 20.6], [5.131, 7.655, 24.303], [0.301, 5.797, 18.665], [6.519, 5.816, 11.014], [10.384, 4.992, 23.197], [3.382, 6.359, 24.672], [1.636, 6.403, 22.714], [10.38, 8.803, 24.727], [3.381, 10.24, 23.202], [0.097, 9.332, 19.361], [6.881, 6.362, 24.672], [6.882, 8.804, 24.729], [8.632, 1.16, 22.72], [1.738, 1.453, 20.573], [1.633, 3.874, 22.91], [1.032, 2.069, 15.399], [3.383, 3.553, 24.728], [3.382, 4.992, 23.198], [8.63, 7.658, 24.299], [5.133, 2.408, 24.302], [3.384, 1.111, 24.672], [8.66, 1.226, 20.608], [1.627, 1.154, 22.722], [7.002, 7.691, 20.634], [5.386, 5.11, 19.033], [6.882, 10.246, 23.204], [10.131, 3.869, 19.155], [8.665, 10.105, 19.338], [8.486, 2.542, 19.071], [8.632, 2.408, 24.306], [4.997, 0.047, 19.104], [0.003, 0.023, 21.064], [6.886, 1.113, 24.68], [1.7, 4.79, 15.901], [3.72, 3.301, 17.022], [1.515, 6.35, 20.25], [1.706, 0.171, 18.991], [5.356, 1.155, 17.224], [4.076, 7.881, 15.347], [5.52, 1.883, 15.385], [6.623, 1.576, 12.831], [0.006, 8.827, 17.352], [10.141, 7.736, 20.475], [5.444, 8.364, 16.647], [5.603, 4.33, 15.622], [7.552, 9.681, 13.196], [1.907, 8.188, 19.525], [2.896, 8.13, 16.905], [8.338, 5.978, 13.296], [1.687, 3.17, 16.648], [9.418, 0.667, 16.548], [0.468, 9.785, 14.932], [3.793, 0.219, 16.973], [9.186, 2.43, 15.69], [8.417, 5.091, 19.135], [7.552, 2.981, 16.328], [7.202, 7.708, 16.372], [4.07, 6.084, 15.319], [7.349, 4.774, 12.304], [10.227, 3.354, 17.177], [3.496, 2.651, 20.539], [1.121, 6.668, 16.831]]}, "structure_after_r2SCAN": {"cell_angstrom": [10.5, 10.5, 30.0], "elements": "O O O O O O Si Si O Si Si O Si Si O O O Si O O O O O Si O Si O O O O O O Si O O Si Si Si O Si O O O O Si O O O Si O O Si Si Si O Si O O O Si O Si O O O Si O O O Si O O O Hf O Hf O O Hf O O O O O Hf Hf O O O O O O Hf O Hf O O O O Hf O O O O O O Hf Hf Hf Hf O O Hf O O O Hf Hf O O O Hf O O O Hf Hf Hf O Hf O O O Hf Hf O O Hf O O O O O Hf O Ta Ta O O O O O Dy O O O O Ta O O O Ta O O Ta O Ta O O Dy", "tags": "01001011010111000000111110000110010111011001010100001110001000111111111121122112221212221211211211112221111212112222212221212222212112111211211111111111111111111111111111", "positions_angstrom": [[6.141, 8.973, 7.565], [8.88, 1.414, 13.978], [9.391, 1.949, 9.325], [10.166, 5.298, 6.519], [1.0, 7.728, 10.108], [6.963, 2.756, 8.677], [8.352, 3.201, 9.453], [1.578, 9.667, 13.636], [1.742, 6.793, 5.747], [4.384, 8.611, 10.665], [8.683, 5.002, 7.125], [8.861, 0.568, 11.398], [8.071, 0.707, 12.799], [5.384, 1.388, 13.711], [5.403, 3.307, 6.719], [3.148, 7.397, 7.923], [1.824, 9.548, 8.248], [3.17, 6.574, 6.519], [3.683, 3.306, 8.697], [4.172, 9.455, 9.314], [5.657, 9.061, 11.532], [6.979, 2.509, 20.76], [10.313, 6.517, 15.014], [3.131, 3.498, 10.196], [4.471, 7.054, 10.316], [0.199, 6.823, 6.269], [8.494, 9.266, 6.841], [4.538, 7.1, 5.79], [6.724, 8.22, 5.269], [1.739, 4.342, 10.422], [2.168, 6.316, 12.08], [7.877, 6.436, 6.903], [0.592, 8.653, 8.835], [2.937, 2.065, 10.926], [10.077, 9.801, 9.318], [9.034, 0.424, 9.806], [1.715, 7.799, 11.563], [6.101, 9.173, 13.087], [7.638, 0.006, 9.079], [9.745, 5.513, 13.941], [6.172, 4.221, 13.454], [3.407, 5.007, 6.77], [8.854, 4.558, 8.698], [10.499, 5.156, 12.503], [5.357, 8.448, 6.208], [4.305, 4.434, 10.877], [4.016, 9.436, 6.55], [4.068, 2.147, 13.249], [8.147, 7.855, 6.059], [7.968, 3.675, 6.439], [6.979, 1.038, 6.732], [7.304, 10.127, 7.552], [2.626, 2.029, 12.541], [5.148, 5.634, 10.188], [5.15, 10.287, 13.832], [4.506, 4.257, 7.686], [0.11, 7.644, 7.671], [5.345, 5.358, 8.599], [5.843, 7.877, 14.003], [3.329, 9.028, 7.998], [9.567, 7.525, 5.291], [6.842, 2.643, 7.067], [8.139, 3.504, 11.037], [7.156, 5.906, 15.915], [3.028, 8.749, 11.499], [9.951, 9.729, 15.996], [1.971, 3.51, 12.831], [2.86, 8.785, 14.185], [9.251, 4.029, 14.417], [1.481, 4.826, 11.979], [0.81, 8.672, 12.582], [1.94, 0.618, 12.951], [10.539, 3.605, 24.503], [3.5, 9.405, 18.404], [2.796, 5.776, 18.416], [10.538, 10.295, 22.978], [5.288, 9.177, 22.69], [7.002, 5.217, 20.876], [5.38, 6.523, 20.344], [5.287, 6.455, 22.491], [5.288, 3.925, 22.681], [7.036, 3.606, 24.5], [3.522, 0.152, 20.872], [8.788, 9.18, 22.685], [5.223, 1.384, 20.468], [7.038, 5.044, 22.971], [10.54, 6.411, 24.443], [10.536, 1.162, 24.455], [10.585, 2.506, 20.458], [1.787, 9.175, 22.686], [10.528, 5.185, 20.826], [3.553, 5.52, 20.775], [1.787, 7.703, 24.075], [4.924, 8.147, 19.29], [3.712, 4.1, 18.76], [8.789, 3.93, 22.689], [8.668, 8.856, 15.487], [7.874, 7.783, 17.996], [6.942, 10.474, 17.194], [6.895, 9.296, 19.116], [5.296, 1.204, 22.494], [8.788, 6.458, 22.488], [3.535, 8.851, 24.505], [6.954, 10.498, 20.818], [5.6, 2.527, 18.492], [1.781, 3.157, 18.57], [7.081, 3.828, 19.278], [1.788, 2.456, 24.08], [8.782, 6.52, 20.354], [5.287, 7.704, 24.078], [0.415, 5.886, 18.487], [6.558, 5.749, 10.985], [10.54, 5.042, 22.972], [3.538, 6.409, 24.447], [1.792, 6.452, 22.489], [10.536, 8.852, 24.502], [3.538, 10.289, 22.977], [0.265, 9.369, 19.202], [7.037, 6.412, 24.446], [7.038, 8.853, 24.504], [8.789, 1.21, 22.494], [1.884, 1.51, 20.361], [1.79, 3.923, 22.685], [1.142, 2.13, 15.206], [3.539, 3.603, 24.502], [3.539, 5.041, 22.972], [8.787, 7.708, 24.073], [5.289, 2.458, 24.076], [3.54, 1.161, 24.446], [8.816, 1.275, 20.396], [1.784, 1.203, 22.497], [7.154, 7.73, 20.459], [5.514, 5.148, 18.799], [7.038, 10.296, 22.979], [10.286, 3.93, 18.978], [8.826, 10.142, 19.162], [8.668, 2.588, 18.878], [8.788, 2.457, 24.08], [5.213, 0.088, 18.915], [0.165, 0.084, 20.858], [7.042, 1.163, 24.454], [1.767, 4.873, 15.63], [3.798, 3.433, 16.808], [1.659, 6.419, 20.071], [1.847, 0.228, 18.784], [5.59, 1.165, 17.041], [4.204, 7.92, 15.258], [5.619, 1.944, 15.219], [6.644, 1.546, 12.689], [0.124, 8.852, 17.22], [10.306, 7.777, 20.314], [5.618, 8.349, 16.538], [5.648, 4.377, 15.55], [7.622, 9.678, 13.129], [2.075, 8.25, 19.382], [3.047, 8.197, 16.817], [8.355, 6.105, 13.21], [1.779, 3.273, 16.42], [9.557, 0.728, 16.465], [0.57, 9.841, 14.853], [4.011, 0.244, 16.801], [9.205, 2.463, 15.629], [8.562, 5.125, 18.908], [7.576, 2.932, 16.36], [7.363, 7.692, 16.234], [4.169, 6.128, 15.252], [7.436, 4.772, 12.298], [10.316, 3.47, 16.958], [3.633, 2.692, 20.325], [1.259, 6.731, 16.682]]}, "notes_on_the_results": {"known_limit": "Where our DFT code holds a lanthanide's 4f shell in the core, it uses pslibrary's PAW files with an added f projector. That projector was set by agreement with VASP, so a repeat in VASP isn't wholly independent. "}, "run_times": ["melt and quench of 2 cells with the learned potential PET-MAD, 64 runs (170 atoms): 2,599 to 6,915 s each on 4 vCPUs (AMD EPYC, Intel Xeon).", "r²SCAN relaxation in our DFT code, 128 runs (170 atoms): 125 to 1,267 s each on 16 vCPUs (AMD EPYC, Intel Xeon).", "HSE06 single point in our DFT code, 4 runs (170 atoms): 543 to 1,200 s each on 16 vCPUs (AMD EPYC, Intel Xeon)."]}